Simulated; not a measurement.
{"formula": "HgIn2S4", "space_group": "Fd-3m", "property": "relaxed structure and ground state", "method": {"name": "vdW-DF3-opt2", "program": "VASP 6.6.1", "in_general": "The crystal is relaxed with density functional theory in VASP, a plane-wave PAW code, using vdW-DF3-opt2, a nonlocal van der Waals functional, with spin. DFT starts from a learned potential's guess (PET-MAD or PET-OMat) where that lies near the starting structure, and from the starting structure too where the guess goes far. A few collinear magnetic orders are tried wherever a moment survives, and the relaxation keeps the starting symmetry unless such an order lowers it. All this is at 0 K, for perfectly ordered crystals, without zero-point energy, spin–orbit coupling or a Hubbard U. VASP gives the energies, forces and stresses, and our own optimiser moves the atoms and the cell, with the stress corrected for the finite cutoff."}, "values": {"volume_Å3_per_atom": 23.49, "density_g_per_cm3": 5.64, "formation_energy_eV_per_atom": -0.506, "band_gap_eV": 0.32, "least_direct_gap_eV": 0.56, "magnetic_order": "none"}, "structure": {"origin_choice": 2, "cell": {"a": 10.957}, "sites": [["Hg", "8a", 0.125, 0.125, 0.125], ["In", "16d", 0.5, 0.5, 0.5], ["S", "32e", 0.2601, 0.2601, 0.2601]], "relaxed_in": "vdW-DF3-opt2", "starting_structure": "a measured one from the Crystallography Open Database", "before_relaxation": {"space_group": "Fd-3m", "origin_choice": 2, "cell": {"a": 10.812}, "sites": [["Hg", "8a", 0.125, 0.125, 0.125], ["In", "16d", 0.5, 0.5, 0.5], ["S", "32e", 0.263, 0.263, 0.263]]}}, "measured": ["Measured at an unlisted temperature: a = 10.812 Å (Hahn and Klingler, Zeitschrift für anorganische und allgemeine Chemie, 1950; COD 9012324). The relaxed volume is 4.1% larger. In the measured cell, the relaxed fractional coordinates put every atom within 0.06 Å of its measured place."], "notes_on_the_results": {"notes": ["Relaxed HgIn₂S₄: space group Fd-3m, 14 atoms in the primitive cell, 23.49 Å³ per atom, 5.64 g/cm³", "Neighbours: Hg has 4 S at 2.56 Å [HgS₄ tetrahedron]. In has 6 S at 2.63 Å [InS₆ octahedron, angles 85 to 95°]. S has 1 Hg at 2.56 Å and 3 In at 2.63 Å. The shortest In–In distance is 3.87 Å.", "Formation energy: −0.506 eV per atom, from bcc Hg (space group Im-3m; vdW-DF3-opt2 puts this form 17 meV per atom lower than α-Hg), tetragonal In (space group I4/mmm) and orthorhombic S₈ (space group Fddd).", "Magnetism: no moments survive from a start with parallel spins.", "Band gap (vdW-DF3-opt2): 0.32 eV, indirect, from a point near k = (0.56, 0.56, 0) to Γ. The least direct gap is 0.56 eV, at Γ. Here k is in the reciprocal axes of the conventional cell."]}, "run_times": {"this_calculation": ["VASP, vdW-DF3-opt2 single point, 2 runs (14 atoms): 43 s (16 k-points, spin-polarised, light settings) and 2.0 min (4×4×4 k-mesh) on 16 vCPUs (AMD EPYC).", "The learned potential PET-OMat, finite-difference Hessian to precondition DFT's relaxation (14 atoms): 10 s on 4 vCPUs (AMD EPYC).", "VASP, vdW-DF3-opt2 relaxation (14 atoms, 3×3×3 k-mesh, 3 steps): 3.3 min on 16 vCPUs (AMD EPYC).", "VASP, vdW-DF3-opt2 single point with band energies (14 atoms, 4×4×4 k-mesh, bands at 42 k-points): 5.0 min on 16 vCPUs (AMD EPYC).", "Together these used 3.0 vCPU-hours."]}}